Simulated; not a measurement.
{"formula": "NaSiBO4", "space_group": "P6_3", "property": "Bader charges", "method": {"name": "r²SCAN, with Bader's analysis of the density", "program": "our DFT code", "known_error": "In our tests on over 100 crystals, our DFT code's and VASP's mean charges of an element differed by 0.01 e in the median, and by about 0.3 e at most, in perchlorates, where our DFT code's match a calculation with all the electrons."}, "notes": ["A Bader charge is not an oxidation state: in a salt it's usually smaller, and in an alloy it also counts how the atoms share the space.", "Our own script averages the atoms' charges, and gives any maximum of the density on a bond between two like atoms of a non-metal or metalloid to those atoms.", "The remaining notes are on the crystal's structure and ground state.", "A real form can lie above another if it is made at high pressure or temperature. DFT can also misrank two forms, as r²SCAN puts rutile above anatase, and hcp Co above bcc.", "The gap in r²SCAN is typically 20 to 30% too narrow, by our tests."], "caution": "The crystal's structure or ground state is in some doubt; see the notes after the results.", "values": {"mean_charges_e": {"Na": 0.89, "Si": 3.33, "B": 2.46, "O": -1.67}, "mean_basin_volumes_Å3": {"Na": 8.2, "Si": 2.7, "B": 1.1, "O": 14.9}}, "structure": {"cell": {"a": 8.031, "c": 7.693}, "sites": [["Na", "2a", 0, 0, 0], ["Na", "2b", "1/3", "2/3", 0.0326], ["Na", "2b", "1/3", "2/3", 0.464], ["Si", "6c", 0.0221, 0.339, 0.7187], ["B", "6c", 0.0184, 0.3383, 0.3387], ["O", "6c", 0.0731, 0.5295, 0.2642], ["O", "6c", 0.0933, 0.3677, 0.5184], ["O", "6c", 0.1127, 0.2521, 0.2401], ["O", "6c", 0.1903, 0.7902, 0.8401]], "relaxed_in": "r²SCAN", "starting_structure": "a calculated one from the Materials Project"}, "ground_state": {"method": "r²SCAN", "program": "our DFT code", "energy_above_hull_meV_per_atom": 9, "magnetic_order": "none"}, "notes_on_the_results": {"notes": ["The remaining notes are on the crystal's structure and ground state.", "The crystal lies 9 meV per atom above another structure of this formula, in space group P2_1/c."]}, "run_times": {"this_property": ["Our DFT code, r²SCAN single point with Bader charges (42 atoms, 5×5×5 k-mesh): 24 s on 16 vCPUs (AMD EPYC)."]}}